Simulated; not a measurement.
{"material": "amorphous SiO₂/largely crystalline HfO₂ with an oxide layer of 50% Sm and 50% Ti", "family": "dipole layers between amorphous silica and largely crystalline hafnia", "design": {"dopant": "Ti", "codopant": "Sm", "share": 50}, "added_cations_1e14_per_cm2": {"Sm": 3.63, "Ti": 3.63}, "method": "Learned potentials made this structure. NEP89 quenched the two films, and PET-MAD relaxed them, and then, with every mass set to 25 u, melted the middle of the stack at 5000 K, held it at 3200 K for 4.5 ps, cooled it to 1400 K in 9 ps and then to 100 K, and relaxed it. r²SCAN in our DFT code at 500 eV (PAW, Γ point, dipole correction) then relaxed it for up to 12 steps, towards 0.12 eV/Å. Atoms tagged 0 stayed where the potentials put them, and those tagged 2 moved as one body. The undoped stacks' and crystalline oxides' values were calculated beforehand in our DFT code, with the same PAW files. A threshold shift is the vacuum step of a blank, which is the same stack with a layer of HfO₂, less this stack's. The learned potential is poor for open 4f shells, so it melted Y in place of Sm, and only the DFT relaxation tells the two apart. There Sm is trivalent, with its 4f electrons held in the core, so their levels are left out of the gap.", "check_against_measurements": "This method missed its check: for six elements, differences between mean shifts were 0.32 V off, where 0.25 was allowed and predicting no change gives 0.44. That supports a large change's direction, and not its size. The other quantities are unchecked. No measured shift was compared for Sm. Measured with Ti alone, in other stacks: about +0.25 V for 1 nm of its oxide (Maeng et al., Applied Physics Letters 96, 082905, 2010).", "limits": "There is no silicon channel, gate metal or fixed charge, and the layer was put at the interface by hand. The potentials have no explicit long-range electrostatics. PET-MAD's energies favour large dipoles more than r²SCAN's do, so it probably exaggerates differences between layers. The slab's free faces can set its gap. The melt's height is fixed by an assumed volume for each oxide, which the added thickness mostly repeats.", "note": "This is one small glass. Its step scatters from glass to glass by 0.6 to 1.2 V, depending on the layer, so only the mean of many is a prediction. A state's shares are as our DFT code divides it among the atoms, and another division would give other shares.", "caution": "Some of these results are doubtful; see the notes after them.", "zero_of_the_shifts": "The blank only adds HfO₂ to HfO₂, which should shift nothing, yet its vacuum step lies 0.26 ± 0.05 V from that of the stack with no layer, for an unknown cause. So the zero of these shifts is unsure by about that much, and those from the blank were mostly more negative than the measured ones. This layer's mean shift is negative from the blank and positive from the stack with no layer, so the calculation doesn't show which way it moves a threshold.", "threshold_shift_of_all_cells_V": {"mean": -0.202, "standard_error": 0.065, "cells": 126, "mean_from_the_stack_with_no_layer": 0.062}, "r2SCAN": {"vacuum_step_hafnia_less_silica_eV": -1.163, "slab_gap_eV": 3.113, "highest_filled_state_shares": {"O": 0.95, "Si": 0.0, "Hf": 0.05, "Sm": 0.0, "Ti": 0.0}, "lowest_empty_state_shares": {"O": 0.24, "Si": 0.01, "Hf": 0.03, "Sm": 0.01, "Ti": 0.71}, "threshold_shift_V": -0.482, "largest_force_left_eV_per_angstrom": 0.115, "dopants": {"Sm": {"effective_coordination_number": 5.62, "oxygen_bond_angstrom": 2.335, "share_of_its_oxygens_on_Si": 0.25, "share_of_its_oxygens_on_Hf": 0.75}, "Ti": {"effective_coordination_number": 4.17, "oxygen_bond_angstrom": 1.854, "share_of_its_oxygens_on_Si": 0.39, "share_of_its_oxygens_on_Hf": 0.56}}, "Si_O_Si_bridges": 42, "oxygens_on_one_Si": 12, "O_O_bonds": 0}, "structure_from_the_learned_potentials": {"cell_angstrom": [10.5, 10.5, 29.0], "elements": "O Si Si O O Si Si O O Si O O Si O O O O O Si O O O O O O O O O Si O O Si O O O Si Si O O O Si O O O Si O O Si O O Si Si Si O Si O O O O Si O O Si Si Si O Si Si O O O O O O Hf O Hf Hf O O O O Hf Hf O Hf O O O O O O Hf Hf O O Hf Hf O O Hf O O Hf Hf O O O O Hf Hf O O Hf O O Hf O O O O O Hf O O Hf O Hf O Hf O O O O Hf O O O Hf O O O O Hf O Sm O O O O O O O Ti O O Ti O Sm Sm O O Ti Ti Sm O", "tags": "0111010000010110100011110101010100000000111101111010001110010101110110011122112221212211122212112211221222211112112111221212121112222212112211211111111111111111111111", "positions_angstrom": [[0.079, 10.281, 7.67], [8.802, 2.341, 10.468], [7.747, 5.184, 10.563], [1.304, 3.765, 9.946], [1.404, 2.57, 7.466], [6.363, 3.111, 9.05], [5.028, 10.358, 7.034], [2.867, 2.865, 5.356], [10.083, 4.404, 7.69], [9.795, 4.608, 6.078], [2.537, 8.238, 8.438], [7.35, 2.118, 9.849], [1.362, 2.436, 5.845], [0.158, 0.082, 11.865], [4.765, 0.268, 11.031], [9.0, 10.304, 5.511], [8.174, 6.698, 10.148], [5.268, 10.115, 8.613], [1.043, 3.939, 8.266], [8.203, 4.44, 5.727], [8.711, 9.22, 9.317], [4.208, 8.252, 10.263], [1.612, 0.603, 19.15], [0.74, 2.706, 12.394], [4.459, 1.349, 6.731], [0.987, 8.509, 13.076], [0.972, 0.906, 5.454], [2.099, 9.136, 15.653], [0.024, 10.211, 6.032], [2.557, 4.46, 12.611], [4.045, 9.175, 6.501], [4.626, 1.902, 11.022], [6.815, 3.069, 7.51], [0.403, 8.743, 5.511], [2.076, 5.134, 7.871], [9.358, 0.05, 8.722], [3.682, 5.298, 8.093], [0.218, 3.483, 5.318], [10.279, 6.094, 5.628], [7.656, 1.917, 5.391], [3.637, 6.769, 10.608], [1.997, 6.722, 10.334], [9.064, 8.463, 11.829], [3.056, 2.257, 11.241], [0.621, 7.326, 6.251], [4.089, 5.528, 9.64], [5.576, 2.539, 12.134], [5.215, 9.508, 10.134], [6.618, 8.864, 10.699], [2.228, 7.192, 6.041], [0.122, 8.985, 11.783], [4.264, 2.882, 6.202], [7.805, 0.562, 6.256], [8.265, 0.832, 7.801], [3.079, 4.657, 14.184], [4.939, 2.527, 9.529], [6.654, 4.644, 9.51], [6.435, 10.212, 6.252], [4.238, 3.925, 7.459], [0.796, 9.056, 14.652], [4.31, 6.599, 7.339], [0.578, 8.705, 10.241], [3.308, 7.849, 7.049], [1.921, 3.367, 11.483], [1.233, 7.683, 9.181], [9.803, 1.325, 9.686], [7.058, 3.302, 5.939], [8.115, 8.297, 10.51], [4.363, 6.491, 12.046], [5.545, 3.432, 5.322], [0.199, 7.421, 7.836], [7.366, 5.091, 14.679], [0.884, 6.176, 17.387], [8.934, 4.008, 10.598], [4.043, 3.715, 22.157], [0.161, 3.718, 23.631], [4.895, 8.758, 19.261], [7.964, 3.687, 18.571], [5.458, 5.47, 21.674], [2.929, 5.465, 21.869], [2.603, 0.214, 23.679], [10.003, 9.115, 18.158], [6.707, 1.964, 23.257], [4.983, 5.292, 19.242], [8.18, 5.466, 21.869], [6.708, 8.964, 23.257], [1.232, 3.891, 18.856], [9.619, 0.305, 20.084], [7.095, 5.238, 12.073], [7.852, 7.214, 23.681], [5.412, 3.718, 23.629], [5.456, 1.968, 21.671], [9.732, 6.278, 16.249], [1.458, 8.963, 23.258], [4.988, 10.36, 16.187], [9.039, 5.472, 18.174], [1.457, 5.464, 23.259], [4.044, 7.216, 22.158], [9.077, 2.166, 14.337], [6.096, 7.638, 14.081], [1.457, 1.964, 23.257], [0.162, 0.218, 23.63], [6.679, 6.511, 19.444], [9.295, 3.715, 22.157], [9.294, 7.217, 22.157], [0.161, 7.22, 23.633], [0.207, 1.969, 21.673], [8.065, 7.327, 16.821], [1.439, 7.242, 19.677], [9.828, 2.441, 16.112], [5.192, 2.066, 19.595], [2.93, 8.964, 21.869], [2.897, 3.378, 15.162], [0.28, 5.663, 19.478], [7.853, 0.214, 23.68], [3.995, 3.666, 20.031], [6.14, 1.389, 16.597], [4.192, 7.093, 20.025], [2.602, 7.212, 23.682], [2.929, 1.967, 21.868], [7.879, 3.154, 16.594], [8.179, 8.966, 21.869], [1.955, 4.225, 16.792], [2.603, 3.714, 23.682], [9.446, 1.926, 18.102], [9.293, 0.216, 22.156], [4.5, 0.176, 19.975], [8.502, 10.456, 18.393], [5.001, 7.81, 17.429], [4.043, 0.216, 22.156], [5.411, 0.22, 23.63], [0.208, 5.47, 21.674], [8.18, 1.966, 21.867], [5.411, 7.218, 23.632], [0.896, 9.155, 19.581], [0.208, 8.968, 21.673], [7.073, 9.066, 18.815], [4.456, 1.962, 17.688], [6.708, 5.464, 23.258], [5.458, 8.968, 21.674], [7.733, 0.073, 16.469], [6.927, 1.505, 18.595], [7.853, 3.714, 23.681], [0.407, 2.126, 19.537], [0.228, 0.116, 14.539], [2.815, 0.452, 17.087], [2.913, 9.076, 18.414], [10.418, 4.318, 15.896], [3.482, 5.253, 17.734], [9.439, 3.704, 20.048], [4.742, 5.04, 14.317], [10.331, 7.865, 15.262], [9.355, 7.182, 20.04], [8.024, 7.291, 18.752], [6.453, 3.749, 19.791], [5.963, 2.667, 15.046], [6.195, 4.369, 15.753], [1.266, 2.162, 16.792], [6.436, 8.638, 16.019], [7.274, 3.101, 13.207], [2.368, 5.78, 15.159], [8.672, 1.82, 11.994], [10.251, 1.349, 13.048], [5.768, 6.196, 13.184], [2.851, 7.334, 16.947], [6.179, 4.772, 17.526]]}, "structure_after_r2SCAN": {"cell_angstrom": [10.5, 10.5, 29.0], "elements": "O Si Si O O Si Si O O Si O O Si O O O O O Si O O O O O O O O O Si O O Si O O O Si Si O O O Si O O O Si O O Si O O Si Si Si O Si O O O O Si O O Si Si Si O Si Si O O O O O O Hf O Hf Hf O O O O Hf Hf O Hf O O O O O O Hf Hf O O Hf Hf O O Hf O O Hf Hf O O O O Hf Hf O O Hf O O Hf O O O O O Hf O O Hf O Hf O Hf O O O O Hf O O O Hf O O O O Hf O Sm O O O O O O O Ti O O Ti O Sm Sm O O Ti Ti Sm O", "tags": "0111010000010110100011110101010100000000111101111010001110010101110110011122112221212211122212112211221222211112112111221212121112222212112211211111111111111111111111", "positions_angstrom": [[0.079, 10.281, 7.67], [8.658, 2.325, 10.421], [7.547, 5.191, 10.511], [1.148, 3.76, 9.932], [1.404, 2.57, 7.466], [6.222, 3.06, 9.005], [5.028, 10.358, 7.034], [2.867, 2.865, 5.356], [10.083, 4.404, 7.69], [9.795, 4.608, 6.078], [2.537, 8.238, 8.438], [7.208, 2.072, 9.808], [1.362, 2.436, 5.845], [-0.006, 0.024, 11.791], [4.571, 0.235, 10.994], [9.0, 10.304, 5.511], [7.975, 6.683, 10.023], [5.268, 10.115, 8.613], [1.043, 3.939, 8.266], [8.203, 4.44, 5.727], [8.662, 9.208, 9.257], [4.168, 8.206, 10.258], [0.811, 0.662, 19.014], [0.503, 2.61, 12.358], [4.459, 1.349, 6.731], [0.75, 8.364, 13.001], [0.972, 0.906, 5.454], [1.497, 8.95, 15.605], [0.024, 10.211, 6.032], [2.275, 4.425, 12.552], [4.045, 9.175, 6.501], [4.4, 1.863, 10.928], [6.815, 3.069, 7.51], [0.403, 8.743, 5.511], [2.076, 5.134, 7.871], [9.358, 0.05, 8.722], [3.682, 5.298, 8.093], [0.218, 3.483, 5.318], [10.279, 6.094, 5.628], [7.656, 1.917, 5.391], [3.514, 6.753, 10.578], [1.891, 6.704, 10.283], [8.939, 8.378, 11.721], [2.836, 2.205, 11.171], [0.621, 7.326, 6.251], [4.024, 5.519, 9.643], [5.33, 2.562, 12.014], [5.121, 9.5, 10.118], [6.546, 8.92, 10.668], [2.228, 7.192, 6.041], [-0.022, 8.929, 11.7], [4.264, 2.882, 6.202], [7.805, 0.562, 6.256], [8.265, 0.832, 7.801], [2.659, 4.681, 14.145], [4.788, 2.445, 9.436], [6.468, 4.595, 9.481], [6.435, 10.212, 6.252], [4.238, 3.925, 7.459], [0.293, 8.851, 14.524], [4.31, 6.599, 7.339], [0.528, 8.722, 10.185], [3.308, 7.849, 7.049], [1.689, 3.299, 11.467], [1.203, 7.7, 9.148], [9.734, 1.356, 9.674], [7.058, 3.302, 5.939], [7.995, 8.278, 10.409], [4.078, 6.427, 12.043], [5.545, 3.432, 5.322], [0.199, 7.421, 7.836], [6.961, 5.263, 14.666], [0.004, 6.022, 17.156], [8.718, 3.997, 10.623], [3.171, 3.686, 21.969], [-0.711, 3.689, 23.444], [4.183, 8.741, 19.167], [7.159, 3.634, 18.424], [4.587, 5.441, 21.486], [2.057, 5.436, 21.681], [1.731, 0.185, 23.492], [9.351, 9.248, 17.899], [5.835, 1.935, 23.07], [4.173, 5.255, 19.139], [7.308, 5.436, 21.682], [5.836, 8.935, 23.07], [0.392, 3.865, 18.668], [8.795, 0.27, 19.911], [6.87, 5.305, 12.004], [6.98, 7.185, 23.493], [4.54, 3.689, 23.442], [4.584, 1.939, 21.484], [8.868, 6.204, 15.949], [0.586, 8.934, 23.071], [4.215, 10.502, 15.832], [8.174, 5.437, 17.956], [0.586, 5.435, 23.072], [3.172, 7.186, 21.971], [8.63, 1.893, 14.259], [5.804, 7.741, 13.762], [0.586, 1.935, 23.07], [-0.71, 0.189, 23.443], [5.766, 6.618, 19.256], [8.423, 3.686, 21.97], [8.422, 7.188, 21.97], [-0.711, 7.191, 23.446], [-0.665, 1.94, 21.486], [7.342, 7.402, 16.649], [0.578, 7.252, 19.304], [9.144, 2.488, 16.002], [4.422, 2.047, 19.41], [2.058, 8.935, 21.682], [2.456, 3.383, 15.098], [-0.59, 5.633, 19.209], [6.981, 0.185, 23.492], [3.182, 3.606, 19.869], [5.363, 1.464, 16.372], [3.313, 7.066, 19.822], [1.73, 7.183, 23.494], [2.057, 1.938, 21.68], [7.194, 3.213, 16.398], [7.307, 8.937, 21.682], [1.26, 4.219, 16.57], [1.732, 3.685, 23.495], [8.703, 1.909, 17.943], [8.421, 0.187, 21.968], [3.768, 0.168, 19.802], [7.766, 10.46, 18.174], [4.221, 7.965, 17.294], [3.171, 0.187, 21.969], [4.539, 0.19, 23.442], [-0.663, 5.441, 21.487], [7.308, 1.937, 21.68], [4.539, 7.189, 23.445], [0.121, 9.216, 19.421], [-0.664, 8.939, 21.486], [6.347, 9.104, 18.661], [3.712, 1.972, 17.508], [5.836, 5.435, 23.071], [4.586, 8.939, 21.487], [6.942, 0.132, 16.281], [6.18, 1.569, 18.395], [6.982, 3.685, 23.494], [-0.396, 2.138, 19.415], [-0.222, -0.092, 14.394], [2.068, 0.428, 16.856], [2.133, 9.162, 18.429], [9.695, 4.309, 15.554], [2.703, 5.168, 17.674], [8.603, 3.706, 19.872], [4.304, 5.167, 14.323], [9.704, 7.712, 14.999], [8.504, 7.165, 19.828], [7.183, 7.282, 18.548], [5.658, 3.761, 19.654], [5.376, 2.765, 14.837], [5.67, 4.415, 15.628], [0.565, 2.197, 16.535], [5.657, 8.726, 15.773], [7.034, 3.124, 13.116], [1.787, 5.732, 15.046], [8.476, 1.738, 11.911], [9.978, 1.227, 13.0], [5.504, 6.189, 13.133], [1.961, 7.302, 17.153], [5.393, 4.731, 17.373]]}, "notes_on_the_results": {"known_limit": "Where our DFT code holds a lanthanide's 4f shell in the core, it uses pslibrary's PAW files with an added f projector. That projector was set by agreement with VASP, so a repeat in VASP isn't wholly independent. "}, "run_times": ["melt and quench of 2 cells with the learned potential PET-MAD, 64 runs (166 atoms): 2,433 to 7,972 s each on 4 vCPUs (AMD EPYC, Intel Xeon).", "r²SCAN relaxation in our DFT code, 128 runs (166 atoms): 126 to 1,040 s each on 16 vCPUs (AMD EPYC, Intel Xeon).", "HSE06 single point in our DFT code, 4 runs (166 atoms): 474 to 921 s each on 16 vCPUs (AMD EPYC)."]}